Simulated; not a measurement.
{"formula": "Ta6ReTc", "space_group": "I4/mmm", "property": "plasma frequency and Fermi velocity", "method": {"name": "r²SCAN", "program": "The DFT code and BoltzTraP2 26.3.1", "known_error": "In our tests on 28 metals, its plasma frequencies missed the measured ones by 13% in the median and were mostly too high, most of all in the magnets Fe and FeSn, at 1.7 and 2.6 times the measured."}, "notes": ["BoltzTraP2 interpolated the bands from 338 irreducible k-points. The sums over the Fermi surface are at 300 K, without spin–orbit coupling. The plasma frequency is Drude's, unscreened. All electrons are taken to have one mean free path λ, which isn't calculated. Correlations that make electrons heavier are left out."], "values": {"plasma_frequency_eV": 6.3, "rms_fermi_velocity_1e5_m_per_s": 6.71, "resistivity_times_mean_free_path_1e-16_ohm_m2": 8.85, "lowest_plasma_frequency_eV": 5.2, "highest_plasma_frequency_eV": 6.78, "resistivity_times_mean_free_path_along_best_axis_1e-16_ohm_m2": 7.73, "resistivity_times_mean_free_path_along_worst_axis_1e-16_ohm_m2": 12.5}, "structure": {"cell": {"a": 4.532, "c": 13.25}, "sites": [["Ta", "4e", 0, 0, 0.2493], ["Ta", "8g", 0, 0.5, 0.1187], ["Re", "2a", 0, 0, 0], ["Tc", "2b", 0, 0, 0.5]], "relaxed_in": "r²SCAN", "starting_structure": "a calculated one from the Alexandria database"}, "ground_state": {"method": "r²SCAN", "program": "dft", "energy_above_hull_meV_per_atom": 17, "magnetic_order": "none"}, "notes_on_the_results": {"notes": ["The plasma frequency is 6.78 eV in the ab plane and 5.20 along c, with a root mean square of 6.30. On their own k-mesh, these sums have 0.57 states per eV and atom at the Fermi level.", "The resistivity times λ is 7.73 × 10⁻¹⁶ Ω m² in the ab plane and 12.5 along c, with a harmonic mean of 8.85."]}, "run_times": {"this_property": ["r²SCAN single point with band energies, 2 runs (8 atoms, 400 k-points): 13 s (bands at 65 k-points) and 18 s (bands at 153 k-points) on 4 vCPUs (Intel Xeon).", "r²SCAN single point with band energies, 3 runs (8 atoms, 400 k-points): from 10 s (bands at 338 k-points) to 12 s (bands at 320 k-points) on 16 vCPUs (Intel Xeon), summing to 33 s.", "BoltzTraP2, band interpolation and Boltzmann transport, 3 runs (8 atoms, 8 bands): from 8 s (153 irreducible k-points) to 14 s (65 irreducible k-points) on 4 vCPUs (AMD EPYC), summing to 32 s.", "Together these used 13 vCPU-minutes."]}}